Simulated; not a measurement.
{"formula": "TaMn2", "space_group": "P6_3/mmc", "property": "plasma frequency and Fermi velocity", "method": {"name": "r²SCAN", "program": "The DFT code and BoltzTraP2 26.3.1", "known_error": "In our tests on 28 metals, its plasma frequencies missed the measured ones by 13% in the median and were mostly too high, most of all in the magnets Fe and FeSn, at 1.7 and 2.6 times the measured."}, "notes": ["BoltzTraP2 interpolated the bands from 1840 irreducible k-points. The sums over the Fermi surface are at 300 K, without spin–orbit coupling, averaged over magnetic domains. The plasma frequency is Drude's, unscreened. All electrons are taken to have one mean free path λ, which isn't calculated. Correlations that make electrons heavier are left out.", "These are the figures of the magnetic order that is given, and can change much with that order.", "The remaining notes are on the crystal's structure and ground state.", "A non-collinear magnetic order, of which none was calculated, may be lower.", "r²SCAN can give a metal moments that are too large, or that the real one lacks, and can choose the wrong order."], "caution": "The crystal's structure or ground state is in some doubt; see the notes after the results.", "structure": {"cell": {"a": 4.972, "c": 7.988}, "sites": [["Ta", "4f", "1/3", "2/3", 0.0683], ["Mn", "2a", 0, 0, 0], ["Mn", "6h", 0.8284, 0.6568, 0.25]], "relaxed_in": "r²SCAN", "starting_structure": "a calculated one from the Materials Project"}, "values": {"plasma_frequency_eV": 2.07, "rms_fermi_velocity_1e5_m_per_s": 1.71, "resistivity_times_mean_free_path_1e-16_ohm_m2": 21.7, "lowest_plasma_frequency_eV": 1.83, "highest_plasma_frequency_eV": 2.47, "resistivity_times_mean_free_path_along_best_axis_1e-16_ohm_m2": 15.5, "resistivity_times_mean_free_path_along_worst_axis_1e-16_ohm_m2": 27.1}, "ground_state": {"method": "r²SCAN", "program": "dft", "energy_above_hull_meV_per_atom": 0, "magnetic_order": "antiferromagnetic"}, "notes_on_the_results": {"notes": ["The plasma frequency is 1.83 eV in the ab plane and 2.47 along c, with a root mean square of 2.07.", "The resistivity times λ is 27.1 × 10⁻¹⁶ Ω m² in the ab plane and 15.5 along c, with a harmonic mean of 21.7.", "The remaining notes are on the crystal's structure and ground state.", "In its magnetic order, a distortion strains the crystal by up to 1.1% and shifts atoms by up to 0.07 Å, which is averaged out in the structure that is given."]}, "run_times": {"this_property": ["r²SCAN single point with band energies, 22 runs (24 atoms, 240 k-points, spin-polarised): from 1.7 min (bands at 52 k-points) to 3.3 min (bands at 263 k-points) on 16 vCPUs (AMD EPYC), summing to 55 min.", "BoltzTraP2, band interpolation and Boltzmann transport, 5 runs (24 atoms, 28 bands): from 5 s (117 irreducible k-points) to 24 s (1,840 irreducible k-points) on 4 vCPUs (AMD EPYC), summing to 54 s.", "Together these used 15 vCPU-hours."]}}